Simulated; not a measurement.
{"material": "amorphous Al₃₈In₃₆Sn₂₆ oxide", "family": "amorphous oxide semiconductors", "design": {"base": "In", "second": "Al", "second_percent": 38, "third": "Sn", "third_percent": 26, "fourth": null, "fourth_percent": 0}, "nominal_atomic_percent": {"Al": 14.45, "In": 13.69, "O": 61.98, "Sn": 9.89}, "method": "One cell of this glass, which learned potentials quenched from the melt and DFT then relaxed. One cell's values scatter about the glass's. Springs kept the hot anions from pairing. So fast a quench leaves more disorder than a real glass has, and the composition may really crystallise or unmix. VASP then calculated the cells in r²SCAN+rVV10 at one k-point, without spin. A cell counts as relaxed if no force is over 0.15 eV/Å. A learned potential proposes how the ions follow a strain or a field, and directions in which it slides are pinned. That can leave one cell's modulus a fifth too high. The moduli are Voigt's averages, an upper bound. Neighbours are counted within 1.32 times the cation's usual distance to its three nearest anions, and their means are over the cations. The mean bond length averages each kind of bond's median. The formation energy is from the elements' crystals and molecules, whose runs had their own cutoff and k-meshes, with no correction. The electrons' responses are plain r²SCAN's. The spectrum is of independent electrons on a finer mesh, with the empty bands raised by HSE06's shift. Tauc's line is fitted where α is 30,000 to 200,000 per cm, and no gap is given where it ends well below the cells' lowest transitions. The index is at 633 nm, from ε∞ in a finite field, with that spectrum's dispersion.", "check_against_measurements": {"summary": "Against measurements on dense films and bulk glasses of oxides and oxynitrides, this method's mean error, and its root-mean-square error in a change, were: density 1% low and 5% (45 cases); Young's modulus 18% low and 21% (29 cases); index 1% high and 3% (34 cases); dielectric constant κ 3% low and 37% (76 cases); Tauc gap 13% low and 23% (31 cases, and 1 with no value). Over amorphous materials of all sorts, they were 1% high and 2% for 50 bond lengths, and 1% high and 13% for 53 coordination numbers. No formation energy or thermal conductivity was compared.", "properties": {"density": {"bar": "met", "least_change_taken_as_resolved": "12%"}, "Young's modulus": {"bar": "missed, with an error in a change of 21% (23% among films), against a bar of 11% and 64% for predicting no change", "least_change_taken_as_resolved": "26%"}, "refractive index": {"bar": "missed, with an error in a change of 4.1% among films, against a bar of 3.5% and 19% for predicting no change", "least_change_taken_as_resolved": "7%"}, "dielectric constant κ": {"bar": "missed, with an error in a change of 37% (45% among films), against a bar of 15% and 90% for predicting no change", "least_change_taken_as_resolved": "57%"}, "mean bond length": {"bar": "missed, with an error in a change of 2.7% among films, against a bar of 2% and 22% for predicting no change", "least_change_taken_as_resolved": "4%"}, "mean coordination number": {"bar": "missed, with an error in a change of 13% (15% among films), against a bar of 10% and 69% for predicting no change", "least_change_taken_as_resolved": "17%"}}}, "atoms_in_the_cell": {"Al": 14, "In": 14, "O": 62, "Sn": 10}, "density_g_per_cm3": 5.699, "youngs_modulus_gpa": 139.692, "mean_coordination": 5.316, "mean_bond_length_angstrom": 2.015, "formation_energy_ev_per_atom": -2.292, "static_dielectric_constant": 12.056, "refractive_index": 1.942, "bulk_modulus_gpa": 120.393, "shear_modulus_gpa": 53.456, "electronic_dielectric_constant": 3.636, "hse06_gap_between_levels_at_gamma_ev": 2.915, "failures": [], "structure_from_the_learned_potential": {"cubic_cell_side_angstrom": 10.678, "positions_angstrom": {"Al": [[6.456, 0.425, 0.452], [7.323, 8.37, 9.983], [1.429, 2.194, 3.379], [8.668, 9.164, 2.361], [3.479, 0.056, 8.164], [2.857, 2.574, 6.268], [0.966, 0.515, 6.108], [8.563, 0.225, 9.051], [10.253, 4.095, 9.281], [1.048, 9.852, 3.156], [3.856, 8.325, 3.549], [4.449, 3.021, 3.733], [6.722, 4.802, 5.421], [9.204, 6.606, 0.412]], "In": [[0.754, 6.818, 3.012], [3.972, 0.342, 2.362], [4.024, 5.18, 8.629], [10.205, 1.849, 1.072], [1.517, 6.589, 9.937], [2.073, 8.491, 6.245], [8.887, 2.512, 6.52], [4.436, 8.536, 10.343], [0.616, 5.121, 6.54], [6.021, 2.425, 8.38], [5.227, 0.236, 5.67], [6.957, 3.87, 0.426], [1.035, 10.157, 9.507], [8.619, 6.887, 4.925]], "O": [[5.569, 4.87, 1.771], [7.687, 5.245, 4.0], [6.285, 2.052, 10.479], [9.623, 8.404, 5.784], [1.815, 4.76, 8.787], [8.781, 9.568, 7.925], [4.854, 10.429, 0.646], [2.458, 4.353, 5.929], [4.435, 7.171, 2.295], [2.375, 7.278, 4.404], [2.965, 9.274, 9.136], [10.34, 5.675, 10.067], [1.838, 6.264, 1.367], [5.86, 8.043, 8.729], [8.347, 7.116, 9.193], [3.953, 6.445, 6.987], [10.446, 5.575, 4.559], [2.585, 0.971, 9.695], [2.61, 9.291, 2.512], [5.089, 0.678, 7.815], [1.403, 9.989, 4.873], [0.699, 0.77, 2.487], [0.478, 2.938, 10.262], [0.782, 9.727, 7.424], [3.905, 9.385, 6.696], [4.183, 2.038, 5.243], [7.188, 1.075, 5.422], [8.466, 2.898, 1.804], [0.246, 8.224, 9.688], [1.381, 2.078, 5.13], [6.809, 6.326, 6.43], [7.287, 3.845, 6.777], [4.721, 9.87, 3.897], [8.692, 8.316, 0.728], [3.635, 6.56, 10.205], [8.841, 2.818, 4.382], [7.661, 0.148, 1.745], [6.664, 9.239, 5.985], [7.66, 7.877, 3.232], [5.195, 4.336, 4.864], [3.101, 2.12, 2.789], [3.306, 4.58, 3.31], [6.005, 4.615, 9.032], [6.174, 7.987, 0.591], [1.11, 7.006, 7.323], [8.486, 4.01, 9.429], [7.951, 1.558, 8.143], [9.911, 0.775, 6.2], [8.745, 10.349, 3.833], [5.766, 2.014, 2.971], [10.476, 8.694, 2.754], [10.416, 3.551, 7.557], [4.872, 7.348, 4.79], [7.691, 5.76, 0.781], [9.785, 5.978, 2.057], [3.619, 3.893, 0.089], [9.954, 0.451, 10.156], [0.408, 3.342, 2.532], [2.365, 1.044, 7.118], [3.773, 3.123, 7.976], [7.233, 10.15, 9.897], [9.334, 6.067, 7.072]], "Sn": [[7.65, 1.409, 3.406], [8.472, 10.098, 5.856], [7.707, 5.426, 8.187], [2.387, 2.922, 9.588], [10.009, 7.963, 7.837], [5.42, 7.9, 6.767], [3.676, 5.689, 5.02], [9.428, 4.305, 3.132], [6.468, 6.706, 2.097], [3.624, 5.39, 1.451]]}}, "structure_relaxed_by_dft": {"cubic_cell_side_angstrom": 10.666, "positions_angstrom": {"Al": [[6.445, 0.426, 0.454], [7.317, 8.357, 9.984], [1.428, 2.201, 3.377], [8.658, 9.16, 2.352], [3.481, 0.052, 8.157], [2.856, 2.573, 6.263], [0.969, 0.513, 6.098], [8.541, 0.22, 9.038], [10.24, 4.085, 9.278], [1.05, 9.838, 3.148], [3.855, 8.316, 3.538], [4.448, 3.022, 3.721], [6.715, 4.787, 5.411], [9.19, 6.597, 0.41]], "In": [[0.754, 6.809, 3.006], [3.955, 0.347, 2.349], [4.02, 5.18, 8.606], [10.188, 1.843, 1.07], [1.52, 6.588, 9.929], [2.075, 8.472, 6.249], [8.889, 2.519, 6.522], [4.432, 8.518, 10.33], [0.608, 5.112, 6.519], [6.018, 2.422, 8.357], [5.222, 0.236, 5.66], [6.932, 3.865, 0.434], [1.03, 10.151, 9.492], [8.595, 6.896, 4.925]], "O": [[5.561, 4.849, 1.792], [7.666, 5.25, 3.983], [6.292, 2.044, 10.452], [9.626, 8.397, 5.78], [1.828, 4.752, 8.789], [8.768, 9.556, 7.912], [4.841, 10.419, 0.637], [2.459, 4.349, 5.931], [4.422, 7.149, 2.294], [2.371, 7.271, 4.4], [2.962, 9.256, 9.122], [10.326, 5.672, 10.047], [1.83, 6.249, 1.362], [5.855, 8.018, 8.72], [8.34, 7.114, 9.182], [3.942, 6.445, 6.971], [10.427, 5.576, 4.551], [2.585, 0.964, 9.689], [2.607, 9.27, 2.491], [5.09, 0.668, 7.806], [1.414, 9.974, 4.862], [0.708, 0.772, 2.481], [0.485, 2.933, 10.258], [0.785, 9.72, 7.414], [3.906, 9.372, 6.687], [4.181, 2.038, 5.233], [7.176, 1.077, 5.41], [8.448, 2.9, 1.803], [0.249, 8.222, 9.684], [1.382, 2.077, 5.126], [6.796, 6.313, 6.423], [7.271, 3.838, 6.776], [4.711, 9.865, 3.883], [8.682, 8.308, 0.724], [3.644, 6.542, 10.2], [8.819, 2.835, 4.387], [7.657, 0.147, 1.741], [6.668, 9.216, 5.969], [7.651, 7.878, 3.23], [5.186, 4.334, 4.85], [3.097, 2.128, 2.785], [3.284, 4.575, 3.309], [5.993, 4.619, 9.031], [6.162, 7.98, 0.604], [1.107, 6.988, 7.327], [8.472, 4.0, 9.419], [7.938, 1.547, 8.119], [9.905, 0.78, 6.191], [8.748, 10.345, 3.827], [5.765, 2.018, 2.956], [10.461, 8.685, 2.744], [10.422, 3.54, 7.559], [4.875, 7.338, 4.775], [7.669, 5.758, 0.769], [9.771, 5.97, 2.048], [3.619, 3.853, 0.121], [9.932, 0.457, 10.135], [0.398, 3.342, 2.535], [2.363, 1.044, 7.116], [3.781, 3.117, 7.96], [7.216, 10.132, 9.886], [9.315, 6.053, 7.059]], "Sn": [[7.646, 1.416, 3.4], [8.467, 10.092, 5.85], [7.691, 5.427, 8.188], [2.393, 2.914, 9.577], [9.993, 7.947, 7.835], [5.418, 7.89, 6.759], [3.668, 5.687, 5.007], [9.409, 4.308, 3.126], [6.458, 6.694, 2.106], [3.618, 5.374, 1.449]]}}, "run_times": ["melt and quench on the learned potential PET-MAD-S 1.6 (with VASP's single points, to correct its pressure), 6 runs (97 to 100 atoms): 2,379 to 4,351 s each on 16 vCPUs (AMD EPYC, Intel Xeon).", "r²SCAN+rVV10 relaxation in VASP, 6 runs (97 to 100 atoms): 355 to 709 s each on 16 vCPUs (AMD EPYC, Intel Xeon).", "r²SCAN response to a field in VASP, 4 runs (100 atoms): 1,707 to 3,138 s each on 16 vCPUs (AMD EPYC).", "r²SCAN+rVV10 force constants in VASP, 4 runs (100 atoms): 747 to 1,174 s each on 16 vCPUs (AMD EPYC).", "r²SCAN+rVV10 elastic constants in VASP, 6 runs (97 to 100 atoms): 931 to 1,755 s each on 16 vCPUs (AMD EPYC, Intel Xeon).", "HSE06 levels in VASP, 4 runs (100 atoms): 103 to 471 s each on 16 vCPUs (AMD EPYC, Intel Xeon).", "r²SCAN optical spectrum in VASP, 4 runs (100 atoms): 827 to 2,564 s each on 16 vCPUs (AMD EPYC, Intel Xeon)."]}